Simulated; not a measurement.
{"formula": "SrMg2MnN4", "space_group": "Pmn2_1", "property": "magnetic ground state among collinear orders", "method": {"name": "r²SCAN", "program": "dft", "known_error": "On metals of V to Ni other than oxides and halides in our tests, it told rightly whether a magnet has a net moment or is an antiferromagnet in 82 of 96, made strong magnets' net moments 14% too large on average, and gave moments to 13 of 22 that have no magnetic order. Its competing phases and elements may have used any of our builds. Put on one zero, their energies agreed within 0.13 meV per atom in nine of ten, but about one magnetic run in fifty ended in another state."}, "notes": ["The moments are spins alone, and a site's is that within a sphere whose radius is about 0.4 of its atom's shortest bond.", "The polarisation is averaged over about 0.1 eV.", "r²SCAN can give a metal moments that are too large, or that the real one lacks, and can choose the wrong order."], "caution": "Some of these results are doubtful; see the notes after them.", "values": {"magnetic_order": "ferromagnetic", "kind_of_order_is_decided_in_this_method": false, "net_moment_μB_per_formula_unit": 1.0, "magnetisation_T": 0.11, "site_moments_μB": {"Mn": 0.88}, "spin_polarisation_at_fermi_level_percent": 100, "whole_band_gap_of_the_insulating_spin_eV": 1.78, "list_of_orders": [{"order": "parallel spins", "energy_meV_per_magnetic_atom": 0}, {"order": "spins opposed in all of the Mn–Mn pairs at 5.03 Å, all at 5.54 Å and none at 7.29 Å", "energy_meV_per_magnetic_atom": 3.1}, {"order": "spins opposed in half of the Mn–Mn pairs at 5.03 Å, all at 5.54 Å and all at 7.29 Å", "energy_meV_per_magnetic_atom": 3.1}, {"order": "spins opposed in half of the Mn–Mn pairs at 5.03 Å, all at 5.54 Å and none at 7.29 Å", "energy_meV_per_magnetic_atom": 3.6}]}, "structure": {"cell": {"a": 7.287, "b": 5.54, "c": 5.372}, "sites": [["Sr", "2a", 0, 0.1647, 0], ["Mg", "4b", 0.2437, 0.3283, 0.4863], ["Mn", "2a", 0, 0.8014, 0.4755], ["N", "2a", 0, 0.1184, 0.5119], ["N", "2a", 0, 0.7398, 0.1586], ["N", "4b", 0.191, 0.6754, 0.6105]], "relaxed_in": "r²SCAN", "starting_structure": "a calculated one from the Alexandria database"}, "ground_state": {"method": "r²SCAN", "program": "dft", "energy_above_hull_meV_per_atom": 137}, "notes_on_the_results": {"notes": ["By their coarse meshes of k-points, the list's energies can be several meV off.", "The magnetic order is undecided, since the lowest states are too close to rank with confidence. One of them has opposed spins and no net moment, and the values are for another.", "This is the lowest state found from 16 collinear starts. The list's distances and energies, per Mn, are from rougher runs with fewer k-points, on the structure relaxed from parallel spins. With the full k-points, and relaxed only where that promised a gain, the best other state lies 3.1 meV per Mn higher. The gap depends on the order: in r²SCAN and on the same k-points, another state, with opposed spins and no net moment, has a gap of 0.22 eV. The list leaves out further states, from +4.4 up.", "It is a half-metal, with its gap in the minority spin.", "The ground state's bands, in r²SCAN, touch or overlap only slightly, and that functional can close a real gap."]}}